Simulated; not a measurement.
{"formula": "YMgCo2Ge2", "space_group": "P-3m1", "property": "magnetic ground state among collinear orders", "method": {"name": "r²SCAN", "program": "dft", "known_error": "On metals of V to Ni other than oxides and halides in our tests, it told rightly whether a magnet has a net moment or is an antiferromagnet in 82 of 96, made strong magnets' net moments 14% too large on average, and gave moments to 13 of 22 that have no magnetic order. Its competing phases and elements may have used any of our builds. Put on one zero, their energies agreed within 0.13 meV per atom in nine of ten, but about one magnetic run in fifty ended in another state."}, "notes": ["The moments are spins alone, and a site's is that within a sphere whose radius is about 0.4 of its atom's shortest bond.", "The polarisation is averaged over about 0.1 eV.", "Moments that are too large can reverse the polarisation's sign, as they do in iron.", "r²SCAN puts the magnetic metals Cr, Fe and Co too low in energy beside many of their compounds, so one that has been made can seem unstable, most of all where that element is among its competing phases.", "In our tests r²SCAN made most magnetic metals' net moments too large, a few by over half. A weak moment can be several times too large, and even a large one may not be real."], "caution": "Some of these results are doubtful; see the notes after them.", "values": {"magnetic_order": "ferromagnetic", "kind_of_order_is_decided_in_this_method": false, "net_moment_μB_per_formula_unit": 1.72, "magnetisation_T": 0.21, "site_moments_μB": {"Y": -0.05, "Co": 0.97}, "spin_polarisation_at_fermi_level_percent": 1, "list_of_orders": [{"order": "parallel spins", "energy_meV_per_magnetic_atom": 0}, {"order": "spins opposed in 1/3 of the Co–Co pairs at 3.11 Å and 2/3 at 5.21 Å", "energy_meV_per_magnetic_atom": 8.0}, {"order": "spins opposed in none of the Co–Co pairs at 3.11 Å and all at 5.21 Å", "energy_meV_per_magnetic_atom": 12.9}, {"order": "spins opposed in 1/3 of the Co–Co pairs at 3.11 Å and 1/3 at 5.21 Å", "energy_meV_per_magnetic_atom": 16.4}, {"order": "spins opposed in all of the Co–Co pairs at 3.11 Å and all at 5.21 Å (0.7 μB on Co)", "energy_meV_per_magnetic_atom": 52}]}, "structure": {"cell": {"a": 4.115, "c": 6.643}, "sites": [["Y", "1a", 0, 0, 0], ["Mg", "1b", 0, 0, 0.5], ["Co", "2d", "1/3", "2/3", 0.3487], ["Ge", "2d", "1/3", "2/3", 0.7204]], "relaxed_in": "r²SCAN", "starting_structure": "a calculated one from the Alexandria database"}, "ground_state": {"method": "r²SCAN", "program": "dft", "energy_above_hull_meV_per_atom": 75}, "notes_on_the_results": {"notes": ["By their coarse meshes of k-points, the list's energies can be several meV off.", "The magnetic order is undecided, since the lowest states are too close to rank with confidence. One of them has opposed spins and no net moment, and the values are for another.", "This is the lowest state found from ten collinear starts. The list's distances and energies, per Co, are from rougher runs with fewer k-points, on the structure relaxed from parallel spins. With the two compared states relaxed and with the full k-points, the best other state lies 1.9 meV per Co higher. The list leaves out further states, from +17.7 up."]}}